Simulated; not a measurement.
{"formula": "LiAg2VSe4", "space_group": "I-42m", "property": "effective masses", "method": {"name": "r²SCAN+rVV10 without spin–orbit coupling or phonons, as the bare bands' conductivity masses, averaged over each edge's carriers at 300 K", "program": "The DFT code and BoltzTraP2 26.3.1"}, "notes": ["A carrier's mass is the harmonic mean over directions.", "The distance to the next band is the least at one k-point, among the states within 0.1 eV of the edge.", "Coordinates of k are in the reciprocal axes of the conventional cell.", "The remaining notes are on the crystal's structure and ground state.", "r²SCAN+rVV10 puts Cu's and Ag's filled d levels too high, so such a compound's gap is typically 0.6 to 1.1 eV too narrow, and can close."], "caution": "Some of these results are doubtful; see the notes after them.", "values": {"electron_mass_mₑ": 0.65, "electron_masses_by_direction_mₑ": {"in the ab plane": 0.72, "along c": 0.54}, "electron_density_of_states_mass_mₑ": 0.59, "effective_density_of_conduction_states_at_300_K_per_cm3": 1.1e+19, "conduction_bottom_at": "zone-boundary point k = (0, 0, 1)", "distance_to_the_next_conduction_band_eV": 0.55, "hole_mass_mₑ": 1.5, "hole_masses_by_direction_mₑ": {"in the ab plane": 1.0, "along c": 43}, "hole_density_of_states_mass_mₑ": 3.5, "effective_density_of_valence_states_at_300_K_per_cm3": 1.6e+20, "valence_top_at": "zone-boundary point k = (0.5, 0.5, 0)", "distance_to_the_next_valence_band_eV": 0.23}, "structure": {"cell": {"a": 5.867, "c": 11.381}, "sites": [["Li", "2a", 0, 0, 0], ["Ag", "4d", 0, 0.5, 0.25], ["V", "2b", 0, 0, 0.5], ["Se", "8i", 0.2291, 0.2291, 0.3883]], "relaxed_in": "r²SCAN+rVV10", "starting_structure": "a calculated one from the Alexandria database"}, "ground_state": {"method": "r²SCAN+rVV10", "program": "dft", "energy_above_hull_meV_per_atom": 73, "magnetic_order": "none"}, "notes_on_the_results": {"notes": ["The gap of these bands, 0.34 eV, is well under HSE06's with spin–orbit coupling, 0.85, so their edges may be other states than the real ones, or have other shapes."], "on_the_method": {"known_error": "These bands' gap is far from HSE06's, which our tests don't cover, and a light band's mass can then be off by a factor of two or more."}}, "run_times": {"this_property": ["r²SCAN+rVV10 single point with band energies, 2 runs (8 atoms, 147 k-points): 7 s (bands at 3 k-points) and 17 s (bands at 30 k-points) on 4 vCPUs (Intel Xeon).", "r²SCAN+rVV10 single point with band energies, 4 runs (8 atoms, 147 k-points): from 12 s (bands at 182 k-points) to 35 s (bands at 320 k-points) on 16 vCPUs (Intel Xeon), summing to 88 s.", "BoltzTraP2, band interpolation and Boltzmann transport (8 atoms, 4 bands, 363 irreducible k-points): 12 s on 4 vCPUs (Intel Xeon).", "Together these used 26 vCPU-minutes."]}}